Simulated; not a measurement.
{"formula": "CuCo2(AsO4)2", "space_group": "P-1", "property": "refractive index and optical absorption", "method": {"name": "r²SCAN+U by independent particles, moved to HSE06's gap, without excitons, local fields, phonons or spin–orbit coupling", "program": "dft", "known_error": "We have no test on magnets, and in our tests on 54 other crystals with direct gaps over 1.2 eV, it missed the refractive index measured below the gap by 3% on average."}, "notes": ["The onsets share the error of HSE06's gap. In our tests on 44 magnetic insulators of 3d metals, HSE06 missed the measured gap, mostly an edge of absorption, by 0.7 eV on average, and was usually too wide.", "The remaining notes are on the crystal's structure and ground state.", "r²SCAN+U can choose the wrong magnetic order, or give one to a crystal that really has none."], "caution": "Some of these results are doubtful; see the notes after them.", "structure": {"cell": {"a": 5.038, "b": 5.325, "c": 6.673, "alpha": 70.48, "beta": 86.47, "gamma": 68.42}, "sites": [["Cu", "1a", 0, 0, 0], ["Co", "2i", 0.2774, 0.2358, 0.3226], ["As", "2i", 0.3655, 0.3575, 0.7837], ["O", "2i", 0.1402, 0.6907, 0.6595], ["O", "2i", 0.2336, 0.2054, 0.0147], ["O", "2i", 0.3108, 0.6323, 0.1629], ["O", "2i", 0.405, 0.1521, 0.6281]], "relaxed_in": "r²SCAN+U (U = 2.3 eV on Co)", "starting_structure": "a calculated one from the Open Quantum Materials Database"}, "values": {"refractive_index_at_long_wavelengths": 1.86, "electronic_permittivity": 3.44, "refractive_index_at_589_nm": 1.9, "refractive_index_at_589_nm_by_polarisation": {"at 22° from c": 1.81, "at 19° from b": 1.91, "at 45° from a": 1.97}, "birefringence_at_long_wavelengths": 0.129, "birefringence_at_589_nm": 0.156, "abbe_number": 27, "onset_of_direct_absorption_at_1_per_μm_eV": 3.63, "onset_above_band_gap_eV": 0.46, "onset_of_direct_absorption_at_10_per_μm_eV": 3.99, "direct_absorption_at_589_nm_per_μm": 0, "efficiency_of_an_ideal_solar_cell_0.5_μm_thick_by_direct_absorption_percent": 1.2}, "ground_state": {"method": "r²SCAN+U", "program": "dft", "energy_above_hull_meV_per_atom": 0, "magnetic_order": "antiferromagnetic"}, "notes_on_the_results": {"notes": ["Every transition is moved up by 1.68 eV, which makes the least direct gap 3.29 eV, as in HSE06. The band gap in HSE06 is 3.17 eV, and without phonons nothing is absorbed between the two.", "The transition across r²SCAN+U's least direct gap is forbidden or nearly so: its Kane energy 2|p|²/m is under 0.01 eV. No transition at that point up to 3.0 eV higher has a mean Kane energy of 1 eV.", "Direct absorption that is under 1 per μm, but can still matter in a thick piece, begins at the least direct gap of 3.29 eV.", "Some polarisation reaches 1 per μm at 3.36 eV, and at 3.86 eV all of them do, a spread of 0.50 eV. The first polarisation lies at 28° from a and the last at 37° from c, 40° apart. In between, the strongest absorption falls back to 0.99 per μm, at 3.55 eV.", "Up to 10 eV, the mean ε₂, smoothed, has peaks of 1.2 at 4.2 eV and 2.5 at 7.8 eV.", "Sunlight (AM1.5G) offers 1.1 mA/cm² above the band gap of 3.17 eV, of which a film 500 nm thick on a mirror, with no reflection at its front, absorbs 0.5 by direct transitions. With only the radiative loss of a perfect absorber with that gap, a film's efficiency would be 1.2%. That is as uncertain as the absorption near the edge.", "The shift exceeds the gap that it corrects, so the strength of the absorption near the edge is uncertain. Where that absorption is strong, the index is uncertain too, even at long wavelengths. In a magnet one shift for all transitions is crude, and those within an ion's own shell, which colour many such crystals, are missing.", "The remaining notes are on the crystal's structure and ground state.", "The crystal has moments on Cu, which has no U, and in our tests on such compounds the gap in r²SCAN+U was typically a third of HSE06's."]}, "run_times": {"this_property": ["HSE06 single point with band energies (26 atoms, 24 k-points, bands at 5 k-points, spin-polarised): 1.8 min on 16 vCPUs (AMD EPYC).", "r²SCAN+U single point with independent-particle optics, 2 runs (26 atoms, 160 k-points, spin-polarised): 2.3 min (1 k-point for the optics, 56 empty bands) and 30 min (91 empty bands) on 16 vCPUs (AMD EPYC).", "Together these used 9.2 vCPU-hours."]}}